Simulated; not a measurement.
{"series": "Loss of Cl from BClₙMe₃₋ₙ as a radical, in the gas", "what_changes": "the number of Cl ligands, n", "about": "These values are gathered from the members' own records, and the series may have further members that aren't given here. A pair of members is compared in the methods that have both. The methods disagree on it if two put it in opposite orders, each by more than any stated margin, and it's otherwise too close to tell if one is within that margin. Signs are counted likewise. A percentage is null where the mean size is within the margin. Agreement between methods doesn't show that they're right.", "quantities": [{"quantity": "the reaction's enthalpy at 298 K, in kJ/mol", "methods_and_checks": ["Single points, in Gaussian bases, on PBE0-D3(BJ) structures, with shared vibrational and spin–orbit terms. CCSD(T) is in a triple-zeta basis, with MP2's correction to quadruple zeta. A member may never have been made. The check that follows covers only the members that are marked as within it. On 36 measured main-group bond enthalpies (nearly all to H, halogens or alkyls, and none of them to Ga or In), ωB97M-V is off by a mean of 10 kJ/mol (3.1%), and passes the marks that were set beforehand."], "members": [{"member": "BMe2Cl", "ωB97M-V": 528.3, "PBE0-D3(BJ)": 513.8, "r²SCAN-D4": 508.2, "ωB97M(2)": 524.0, "CCSD(T)": 516.7}, {"member": "BMeCl2", "ωB97M-V": 515.7, "PBE0-D3(BJ)": 500.9, "r²SCAN-D4": 494.7, "ωB97M(2)": 510.3, "CCSD(T)": 501.8}, {"member": "BCl3", "ωB97M-V": 503.8, "PBE0-D3(BJ)": 488.6, "r²SCAN-D4": 481.4, "ωB97M(2)": 497.6, "CCSD(T)": 488.1}], "agreement": {"margin": 4.0, "all methods": {"on_each_member's_sign": {"agree": 3, "disagree": 0}, "on_each_pair's_order": {"agree": 3, "disagree": 0}}, "PBE0-D3(BJ) against ωB97M-V": {"on_each_member's_sign": {"agree": 3, "disagree": 0}, "on_each_pair's_order": {"agree": 3, "disagree": 0}, "mean_difference": -14.8, "mean_absolute_difference_as_percent_of_the_mean_size": 2.9, "mean_absolute_difference_in_changes_between_members_as_percent_of_their_mean_size": 2.9}, "r²SCAN-D4 against ωB97M-V": {"on_each_member's_sign": {"agree": 3, "disagree": 0}, "on_each_pair's_order": {"agree": 3, "disagree": 0}, "mean_difference": -21.2, "mean_absolute_difference_as_percent_of_the_mean_size": 4.1, "mean_absolute_difference_in_changes_between_members_as_percent_of_their_mean_size": 9.4}, "ωB97M(2) against ωB97M-V": {"on_each_member's_sign": {"agree": 3, "disagree": 0}, "on_each_pair's_order": {"agree": 3, "disagree": 0}, "mean_difference": -5.3, "mean_absolute_difference_as_percent_of_the_mean_size": 1.0, "mean_absolute_difference_in_changes_between_members_as_percent_of_their_mean_size": 7.8}, "CCSD(T) against ωB97M-V": {"on_each_member's_sign": {"agree": 3, "disagree": 0}, "on_each_pair's_order": {"agree": 3, "disagree": 0}, "mean_difference": -13.7, "mean_absolute_difference_as_percent_of_the_mean_size": 2.7, "mean_absolute_difference_in_changes_between_members_as_percent_of_their_mean_size": 16.7}}}, {"quantity": "the length of the bond that breaks, in Å", "methods_and_checks": ["Relaxed in PBE0-D3(BJ), in the DFT code. On 33 measured gas-phase bond lengths, PBE0-D3(BJ) is off by a mean of 0.009 Å (0.5%), and passes the marks that were set beforehand."], "members": [{"member": "BMe2Cl", "PBE0-D3(BJ)": 1.772}, {"member": "BMeCl2", "PBE0-D3(BJ)": 1.751}, {"member": "BCl3", "PBE0-D3(BJ)": 1.737}]}]}